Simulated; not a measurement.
{"material": "VNi₂ on GaN(0001)", "family": "contacts to nitride semiconductors", "design": {"semiconductor": "GaN", "face": "(0001)", "contact": "VNi2"}, "name": "VNi₂ on GaN(0001)", "semiconductor": "GaN", "semiconductor_face": "(0001)", "contact": "VNi2", "contact_structure": "relaxed from COD 1523674", "contact_space_group": "Immm", "spin": "none, so any magnetic order is left out", "terminating_element": null, "segregated_element": null, "method": "Periodic cells of alternating semiconductor and contact, each with two interfaces and its own orientation of the contact, which takes the strain. The learned potential PET-MAD chose each cell's endings and arrangement. Our DFT code then relaxed all but the semiconductor's middle in r²SCAN (PAW, 480 eV). A barrier joins r²SCAN's Fermi level to the bulk's HSE06 band edges through the electrostatic potential in that middle, with spin–orbit coupling in the valence edge. It is the named face's, and the interface energy is the mean of that face's and the opposite one's. The interface energy is against the bulk semiconductor and the strained contact, whose strain energy is the learned potential's, at the chemical potentials given, which are in the middle of any range that is left free, and against the pure element for any added atoms. That with no reservoir has each cell at the potentials that favour it least, of those that the two crystals allow. A relaxation has settled once its forces are under 0.12 eV/Å and the next step promises under 0.03 eV, or once they are under 0.35 eV/Å and two steps have gained under 0.03 eV.", "check_against_measurements": {"summary": "This method failed its comparison with measurements on such contacts. Against published electron barriers of 13 contacts on GaN and AlN, it was 1.16 eV off (root mean square), though studies of n-type and p-type layers differ by more than that among themselves. Within one study, the difference between two contacts was 1.00 eV off, which is worse than the 0.42 eV of predicting none. AlGaN₂, BN, most compounds and interface energies are unchecked. That comparison came before the search was made to favour stoichiometric faces, and a rerun of most of its cases was still worse than predicting none. The calculated gaps of GaN and AlN are 3.15 and 5.61 eV, against a measured 3.43 (Liu et al., MRS Proceedings) and 6.02 (Physical Review B 82, 075208, 2010). So these values are this method's, and aren't known to be a real contact's.", "properties": {}}, "notes": ["on this polar face the barrier is rough, as the potential's slope in the semiconductor's middle is followed in a straight line to the face", "every interface is clean and at 0 K; the search lets the outer 3 to 4 Å of each crystal mix, which for a reactive metal can take up most or all of the contact, as that may be only 11 Å thick", "the search is short and can miss the lowest arrangement, and the barriers have no image lowering or band bending", "the k-mesh is shifted to leave out the zone's centre, so states at a band's very edge aren't sampled; a negative barrier means that the Fermi level lies in the band, and its size is rough", "VASP supplied the band edges' small steps from the k-mesh to the true extrema, and the spin–orbit shift", "in choosing the cells, any more or less N than a stoichiometric face has was priced at whichever end of the semiconductor's range of chemical potentials favours it least", "the search could add or remove outer atoms, so the element that meets the contact needn't be the one that usually ends this face"], "caution": "Some of these results are doubtful; see the notes after them.", "electron_barrier_eV": 0.76, "hole_barrier_eV": 2.39, "hse06_band_gap_eV": 3.15, "interface_energy_J_per_m2": 1.77, "interface_energy_with_no_reservoir_J_per_m2": 2.28, "values_are": "means over the cells", "cells_without_a_result": 0, "barrier_standard_error_eV": 0.32, "barrier_standard_error_is": "from these cells' scatter", "chemical_potentials_against_the_elements_eV": {"Ga": -0.65, "N": -0.65, "V": -0.34, "Ni": -0.17}, "cells": [{"contact_face": "(110)", "contact_strains_percent": [-2.6, -3.0], "area_angstrom2": 61.6, "formula": "Ga62N63Ni56V29", "electron_barrier_eV": 1.38, "hole_barrier_eV": 1.78, "interface_energy_J_per_m2": 1.92, "rough_electron_barrier_at_the_opposite_face_eV": 0.49, "k_mesh": [4, 4, 1], "largest_force_eV_per_angstrom": 0.08, "relaxation_settled": true, "thickest_mixed_layer_angstrom": 0.2, "contact_atoms": 85, "contact_atoms_over_3.6_angstrom_from_the_semiconductors": 60, "structure_from_the_learned_potential": {"lattice_angstrom": [[-1.594, 8.284, 0.0], [-6.377, -5.523, 0.0], [-1.508, 2.287, 38.164]], "species": ["Ni", "Ni", "Ni", "Ni", "V", "V", "V", "V", "Ni", "Ni", "Ni", "Ni", "Ni", "Ni", "Ni", "Ni", "Ni", "Ni", "Ni", "Ni", "V", "V", "V", "V", "N", "N", "N", "N", "N", "N", "N", "Ga", "Ga", "Ga", "Ga", "Ga", "Ga", "Ga", "N", "N", "N", "N", "N", "N", "N", "Ga", "Ga", "Ga", "Ga", "Ga", "Ga", "Ga", "N", "N", "N", "N", "N", "N", "N", "Ga", "Ga", "Ga", "Ga", "Ga", "Ga", "Ga", "N", "N", "N", "N", "N", "N", "N", "Ga", "Ga", "Ga", "Ga", "Ga", "Ga", "Ga", "N", "N", "N", "N", "N", "N", "N", "Ga", "Ga", "Ga", "Ga", "Ga", "Ga", "Ga", "N", "N", "N", "N", "N", "N", "N", "Ga", "Ga", "Ga", "Ga", "Ga", "Ga", "Ga", "N", "N", "N", "N", "N", "N", "N", "Ga", "Ga", "Ga", "Ga", "Ga", "Ga", "Ga", "N", "N", "N", "N", "N", "N", "N", "Ga", "Ga", "Ga", "Ga", "Ga", "Ga", "Ga", "N", "N", "N", "N", "N", "N", "V", "Ga", "Ga", "N", "Ga", "Ga", "Ga", "Ga", "V", "Ni", "Ni", "Ni", "Ni", "Ni", "V", "Ni", "Ni", "Ni", "V", "V", "V", "V", "Ni", "Ni", "Ni", "Ni", "Ni", "Ni", "V", "Ni", "Ni", "V", "V", "V", "V", "V", "Ni", "Ni", "Ni", "Ni", "Ni", "Ni", "Ni", "Ni", "V", "V", "V", "V", "Ni", "Ni", "Ni", "Ni", "Ni", "Ni", "Ni", "Ni", "V", "V", "V", "V", "Ni", "Ni", "Ni", "Ni", "Ni", "Ni", "Ni", "Ni"], "cartesian_positions_angstrom": [[-5.043, 3.278, -14.734], [-5.06, -3.149, -14.718], [-2.684, 3.714, -14.711], [-1.877, 6.072, -14.683], [-7.454, 2.8, -14.725], [-6.628, -1.35, -14.712], [-4.273, 5.556, -14.659], [-3.464, 1.424, -14.668], [-1.058, 1.871, -14.619], [-5.861, 0.998, -14.603], [-4.274, -0.861, -14.595], [-1.875, -0.41, -14.584], [-1.584, 4.602, -12.846], [-6.389, 3.677, -12.828], [-2.33, 2.318, -12.616], [-4.787, 1.908, -12.595], [-4.063, -2.311, -12.603], [-3.212, 6.381, -12.59], [-5.618, -0.399, -12.581], [-0.742, 0.426, -12.564], [-3.945, 4.086, -12.486], [-6.374, -2.752, -12.447], [-7.206, 1.324, -12.429], [-3.192, -0.03, -12.431], [-3.234, 5.436, -10.79], [-6.419, 0.107, -10.779], [-1.48, 2.744, -10.768], [-4.704, 2.839, -10.748], [-1.57, 8.183, -10.742], [-4.877, -2.75, -10.744], [-3.181, -0.011, -10.544], [-1.587, 4.594, -10.102], [-3.132, 1.882, -10.079], [-4.839, -0.909, -10.073], [-1.576, -0.989, -10.057], [-4.872, 4.66, -10.009], [-6.262, 1.911, -9.996], [-6.371, -3.798, -9.988], [-1.591, 4.604, -8.15], [-4.806, -0.919, -8.126], [-3.173, 1.861, -8.126], [-1.581, -0.942, -8.115], [-4.796, 4.616, -8.097], [-6.356, 1.856, -8.091], [-6.372, -3.705, -8.083], [-3.189, 0.003, -7.488], [-1.59, 2.769, -7.454], [-6.382, 0.0, -7.455], [-3.18, 5.516, -7.451], [-4.758, 2.77, -7.436], [-4.792, -2.746, -7.434], [-1.596, 8.265, -7.428], [-4.783, -2.758, -5.507], [-6.38, 0.001, -5.52], [-3.188, 0.0, -5.536], [-4.777, 2.763, -5.508], [0.0, -0.004, -5.503], [-1.59, 2.765, -5.519], [-3.186, 5.518, -5.518], [-6.377, -3.681, -4.857], [-1.592, 4.602, -4.856], [-4.78, -0.913, -4.862], [-6.373, 1.84, -4.857], [-1.599, -0.922, -4.861], [-3.182, 1.837, -4.862], [-4.781, 4.604, -4.856], [-6.377, -3.682, -2.917], [-1.594, 4.602, -2.917], [-4.783, -0.92, -2.917], [-6.377, 1.841, -2.917], [-1.594, -0.92, -2.917], [-3.188, 1.841, -2.917], [-4.783, 4.602, -2.917], [-4.783, -2.761, -2.277], [-6.377, 0.0, -2.277], [-3.188, 0.0, -2.277], [-4.783, 2.761, -2.277], [0.0, 0.0, -2.277], [-1.594, 2.761, -2.277], [-3.188, 5.522, -2.277], [-4.783, -2.761, -0.32], [-6.377, 0.0, -0.32], [-3.188, 0.0, -0.32], [-4.783, 2.761, -0.32], [0.0, 0.0, -0.32], [-1.594, 2.761, -0.32], [-3.188, 5.522, -0.32], [-6.377, -3.682, 0.32], [-1.594, 4.602, 0.32], [-4.783, -0.92, 0.32], [-6.377, 1.841, 0.32], [-1.594, -0.92, 0.32], [-3.188, 1.841, 0.32], [-4.783, 4.602, 0.32], [-6.377, -3.682, 2.277], [-1.594, 4.602, 2.277], [-4.783, -0.92, 2.277], [-6.377, 1.841, 2.277], [-1.594, -0.92, 2.277], [-3.188, 1.841, 2.277], [-4.783, 4.602, 2.277], [-4.783, -2.761, 2.917], [-6.377, 0.0, 2.917], [-3.188, 0.0, 2.917], [-4.783, 2.761, 2.917], [0.0, 0.0, 2.917], [-1.594, 2.761, 2.917], [-3.188, 5.522, 2.917], [-4.78, -2.764, 4.878], [-6.376, 0.008, 4.874], [-3.187, 0.002, 4.877], [-4.785, 2.76, 4.876], [0.0, -0.001, 4.878], [-1.598, 2.754, 4.874], [-3.197, 5.524, 4.873], [-6.375, -3.683, 5.505], [-1.598, 4.602, 5.476], [-4.781, -0.919, 5.498], [-6.378, 1.849, 5.517], [-1.593, -0.919, 5.509], [-3.196, 1.841, 5.512], [-4.782, 4.595, 5.514], [-1.603, 4.6, 7.422], [-4.788, -0.912, 7.455], [-6.371, -3.676, 7.466], [-1.593, -0.925, 7.472], [-3.2, 1.844, 7.481], [-4.777, 4.583, 7.484], [-6.384, 1.852, 7.488], [-4.789, 2.75, 8.161], [-6.397, -0.002, 8.041], [-1.594, 2.767, 8.047], [-3.184, 5.516, 8.075], [-4.767, -2.75, 8.086], [-3.19, -0.003, 8.098], [-0.013, 0.014, 8.126], [-6.494, -0.034, 10.013], [-1.586, 2.805, 10.02], [-3.199, -0.01, 10.039], [-4.722, -2.713, 10.027], [-3.127, 5.471, 10.058], [-0.032, 0.048, 10.084], [-1.618, 4.554, 10.661], [-4.83, -0.868, 10.738], [-6.283, -3.607, 10.768], [-4.802, 2.714, 10.163], [-1.609, -0.899, 10.82], [-3.153, 1.795, 10.803], [-6.458, 1.823, 10.825], [-4.81, 4.587, 10.833], [-4.744, 2.51, 13.034], [-6.319, -2.16, 12.939], [-5.524, 0.133, 12.991], [-2.337, 2.907, 12.993], [-3.129, 0.61, 13.065], [-4.747, -4.003, 13.041], [-1.548, 5.259, 13.14], [-1.552, -1.244, 13.178], [-3.916, 4.748, 13.096], [-7.084, 1.969, 13.168], [-0.756, 1.04, 13.18], [-3.915, -1.7, 13.171], [-4.469, 1.035, 15.13], [-1.265, 3.79, 15.131], [-3.642, 3.315, 15.131], [-5.274, -1.273, 15.129], [-6.037, -3.564, 15.138], [-6.045, 2.875, 15.165], [-2.074, 1.491, 15.162], [-2.864, -0.794, 15.191], [-3.65, -3.113, 15.171], [-6.827, 0.567, 15.196], [-2.873, 5.625, 15.199], [-0.466, -0.344, 15.245], [-4.974, 3.797, 17.223], [-1.795, 6.552, 17.264], [-4.206, -0.34, 17.228], [-1.005, 2.419, 17.213], [-5.771, -4.942, 17.262], [-2.584, -2.19, 17.264], [-6.573, -0.819, 17.246], [-3.393, 1.944, 17.245], [-1.81, 0.111, 17.279], [-4.99, -2.654, 17.238], [-2.598, 4.236, 17.243], [-5.791, 1.493, 17.257], [-4.714, 2.371, 19.354], [-1.521, 5.132, 19.33], [-3.916, -1.763, 19.318], [-0.733, 0.993, 19.342], [-7.1, 1.926, 19.339], [-3.903, 4.671, 19.327], [-6.3, -2.231, 19.312], [-3.124, 0.538, 19.337], [-1.533, -1.307, 19.344], [-4.713, -4.07, 19.326], [-2.33, 2.829, 19.32], [-5.52, 0.078, 19.325], [-4.448, 0.971, 21.457], [-1.257, 3.747, 21.392], [-3.642, -3.172, 21.389], [-0.462, -0.398, 21.425], [-6.821, 0.53, 21.4], [-3.636, 3.274, 21.442], [-6.033, -3.625, 21.4], [-2.843, -0.859, 21.412], [-2.856, 5.572, 21.416], [-6.052, 2.816, 21.447], [-2.073, 1.44, 21.406], [-5.248, -1.322, 21.386]]}, "structure_relaxed_in_r2scan": {"lattice_angstrom": [[-1.594, 8.284, 0.0], [-6.377, -5.523, 0.0], [-1.454, 2.259, 38.182]], "species": ["Ni", "Ni", "Ni", "Ni", "V", "V", "V", "V", "Ni", "Ni", "Ni", "Ni", "Ni", "Ni", "Ni", "Ni", "Ni", "Ni", "Ni", "Ni", "V", "V", "V", "V", "N", "N", "N", "N", "N", "N", "N", "Ga", "Ga", "Ga", "Ga", "Ga", "Ga", "Ga", "N", "N", "N", "N", "N", "N", "N", "Ga", "Ga", "Ga", "Ga", "Ga", "Ga", "Ga", "N", "N", "N", "N", "N", "N", "N", "Ga", "Ga", "Ga", "Ga", "Ga", "Ga", "Ga", "N", "N", "N", "N", "N", "N", "N", "Ga", "Ga", "Ga", "Ga", "Ga", "Ga", "Ga", "N", "N", "N", "N", "N", "N", "N", "Ga", "Ga", "Ga", "Ga", "Ga", "Ga", "Ga", "N", "N", "N", "N", "N", "N", "N", "Ga", "Ga", "Ga", "Ga", "Ga", "Ga", "Ga", "N", "N", "N", "N", "N", "N", "N", "Ga", "Ga", "Ga", "Ga", "Ga", "Ga", "Ga", "N", "N", "N", "N", "N", "N", "N", "Ga", "Ga", "Ga", "Ga", "Ga", "Ga", "Ga", "N", "N", "N", "N", "N", "N", "V", "Ga", "Ga", "N", "Ga", "Ga", "Ga", "Ga", "V", "Ni", "Ni", "Ni", "Ni", "Ni", "V", "Ni", "Ni", "Ni", "V", "V", "V", "V", "Ni", "Ni", "Ni", "Ni", "Ni", "Ni", "V", "Ni", "Ni", "V", "V", "V", "V", "V", "Ni", "Ni", "Ni", "Ni", "Ni", "Ni", "Ni", "Ni", "V", "V", "V", "V", "Ni", "Ni", "Ni", "Ni", "Ni", "Ni", "Ni", "Ni", "V", "V", "V", "V", "Ni", "Ni", "Ni", "Ni", "Ni", "Ni", "Ni", "Ni"], "cartesian_positions_angstrom": [[-5.071, 3.332, -14.77], [-5.095, -3.118, -14.754], [-2.71, 3.774, -14.786], [-1.906, 6.116, -14.716], [-7.49, 2.844, -14.734], [-6.667, -1.313, -14.711], [-4.309, 5.607, -14.698], [-3.494, 1.465, -14.657], [-1.086, 1.917, -14.662], [-5.902, 1.05, -14.62], [-4.312, -0.811, -14.639], [-1.925, -0.37, -14.622], [-1.63, 4.581, -12.876], [-6.404, 3.665, -12.855], [-2.36, 2.28, -12.682], [-4.808, 1.891, -12.625], [-4.102, -2.33, -12.672], [-3.238, 6.358, -12.656], [-5.632, -0.406, -12.624], [-0.771, 0.398, -12.626], [-3.97, 4.057, -12.499], [-6.412, -2.791, -12.464], [-7.222, 1.305, -12.464], [-3.207, -0.091, -12.425], [-3.238, 5.418, -10.782], [-6.408, 0.108, -10.742], [-1.466, 2.739, -10.752], [-4.719, 2.838, -10.711], [-1.565, 8.184, -10.714], [-4.87, -2.756, -10.712], [-3.185, -0.011, -10.538], [-1.579, 4.59, -10.109], [-3.13, 1.888, -10.108], [-4.852, -0.915, -10.084], [-1.569, -1.004, -10.087], [-4.87, 4.655, -10.005], [-6.277, 1.905, -9.994], [-6.361, -3.803, -9.986], [-1.588, 4.601, -8.13], [-4.8, -0.922, -8.108], [-3.17, 1.856, -8.121], [-1.581, -0.945, -8.111], [-4.792, 4.614, -8.075], [-6.354, 1.852, -8.067], [-6.371, -3.707, -8.063], [-3.184, -0.0, -7.506], [-1.59, 2.765, -7.465], [-6.378, -0.003, -7.462], [-3.177, 5.515, -7.46], [-4.754, 2.765, -7.447], [-4.789, -2.749, -7.441], [-1.596, 8.259, -7.439], [-4.781, -2.76, -5.497], [-6.378, -0.0, -5.51], [-3.185, -0.001, -5.532], [-4.774, 2.761, -5.501], [0.001, -0.006, -5.496], [-1.589, 2.763, -5.512], [-3.184, 5.517, -5.509], [-6.376, -3.683, -4.866], [-1.591, 4.601, -4.865], [-4.778, -0.915, -4.871], [-6.372, 1.839, -4.866], [-1.599, -0.923, -4.87], [-3.181, 1.835, -4.871], [-4.779, 4.602, -4.865], [-6.377, -3.682, -2.917], [-1.594, 4.602, -2.917], [-4.783, -0.92, -2.917], [-6.377, 1.841, -2.917], [-1.594, -0.92, -2.917], [-3.188, 1.841, -2.917], [-4.783, 4.602, -2.917], [-4.783, -2.761, -2.277], [-6.377, 0.0, -2.277], [-3.188, 0.0, -2.277], [-4.783, 2.761, -2.277], [0.0, 0.0, -2.277], [-1.594, 2.761, -2.277], [-3.188, 5.522, -2.277], [-4.783, -2.761, -0.32], [-6.377, 0.0, -0.32], [-3.188, 0.0, -0.32], [-4.783, 2.761, -0.32], [0.0, 0.0, -0.32], [-1.594, 2.761, -0.32], [-3.188, 5.522, -0.32], [-6.377, -3.682, 0.32], [-1.594, 4.602, 0.32], [-4.783, -0.92, 0.32], [-6.377, 1.841, 0.32], [-1.594, -0.92, 0.32], [-3.188, 1.841, 0.32], [-4.783, 4.602, 0.32], [-6.377, -3.682, 2.277], [-1.594, 4.602, 2.277], [-4.783, -0.92, 2.277], [-6.377, 1.841, 2.277], [-1.594, -0.92, 2.277], [-3.188, 1.841, 2.277], [-4.783, 4.602, 2.277], [-4.783, -2.761, 2.917], [-6.377, 0.0, 2.917], [-3.188, 0.0, 2.917], [-4.783, 2.761, 2.917], [0.0, 0.0, 2.917], [-1.594, 2.761, 2.917], [-3.188, 5.522, 2.917], [-4.787, -2.761, 4.867], [-6.384, 0.008, 4.862], [-3.193, 0.003, 4.865], [-4.792, 2.761, 4.865], [-0.007, 0.001, 4.866], [-1.604, 2.758, 4.862], [-3.202, 5.526, 4.861], [-6.384, -3.681, 5.512], [-1.605, 4.604, 5.486], [-4.79, -0.916, 5.504], [-6.386, 1.85, 5.522], [-1.6, -0.917, 5.515], [-3.203, 1.843, 5.518], [-4.789, 4.596, 5.518], [-1.616, 4.603, 7.42], [-4.802, -0.906, 7.446], [-6.386, -3.675, 7.458], [-1.607, -0.92, 7.464], [-3.211, 1.845, 7.468], [-4.791, 4.587, 7.469], [-6.397, 1.856, 7.476], [-4.802, 2.752, 8.167], [-6.408, 0.005, 8.061], [-1.61, 2.766, 8.07], [-3.201, 5.52, 8.085], [-4.782, -2.746, 8.095], [-3.204, -0.0, 8.115], [-0.025, 0.015, 8.143], [-6.509, -0.024, 10.013], [-1.604, 2.807, 10.026], [-3.219, -0.006, 10.04], [-4.745, -2.709, 10.017], [-3.156, 5.485, 10.05], [-0.042, 0.046, 10.085], [-1.647, 4.579, 10.646], [-4.859, -0.867, 10.777], [-6.299, -3.599, 10.784], [-4.818, 2.724, 10.134], [-1.626, -0.886, 10.847], [-3.178, 1.804, 10.829], [-6.465, 1.838, 10.868], [-4.831, 4.589, 10.847], [-4.718, 2.486, 13.072], [-6.3, -2.184, 12.912], [-5.487, 0.11, 13.012], [-2.318, 2.894, 12.993], [-3.088, 0.582, 13.066], [-4.71, -4.019, 13.026], [-1.501, 5.244, 13.078], [-1.524, -1.261, 13.198], [-3.887, 4.732, 13.082], [-7.05, 1.956, 13.205], [-0.716, 1.028, 13.148], [-3.894, -1.716, 13.152], [-4.437, 0.971, 15.127], [-1.232, 3.718, 15.12], [-3.604, 3.262, 15.133], [-5.254, -1.338, 15.09], [-6.004, -3.633, 15.096], [-6.019, 2.818, 15.181], [-2.047, 1.423, 15.131], [-2.84, -0.859, 15.177], [-3.605, -3.194, 15.172], [-6.795, 0.508, 15.196], [-2.838, 5.566, 15.164], [-0.444, -0.42, 15.262], [-4.948, 3.762, 17.254], [-1.77, 6.519, 17.294], [-4.182, -0.369, 17.228], [-0.98, 2.386, 17.203], [-5.742, -4.968, 17.255], [-2.551, -2.217, 17.244], [-6.538, -0.851, 17.222], [-3.358, 1.92, 17.23], [-1.8, 0.081, 17.264], [-4.972, -2.688, 17.204], [-2.582, 4.211, 17.215], [-5.777, 1.461, 17.251], [-4.705, 2.404, 19.336], [-1.503, 5.17, 19.285], [-3.905, -1.732, 19.273], [-0.725, 1.032, 19.307], [-7.077, 1.96, 19.352], [-3.878, 4.706, 19.318], [-6.282, -2.206, 19.298], [-3.104, 0.566, 19.325], [-1.526, -1.276, 19.339], [-4.713, -4.04, 19.323], [-2.329, 2.856, 19.313], [-5.516, 0.097, 19.311], [-4.443, 1.028, 21.405], [-1.253, 3.796, 21.34], [-3.632, -3.119, 21.352], [-0.45, -0.352, 21.408], [-6.808, 0.571, 21.399], [-3.629, 3.324, 21.448], [-6.025, -3.58, 21.394], [-2.834, -0.814, 21.391], [-2.837, 5.618, 21.388], [-6.043, 2.868, 21.449], [-2.066, 1.484, 21.4], [-5.242, -1.286, 21.368]]}}, {"contact_face": "(001)", "contact_strains_percent": [2.6, -2.9], "area_angstrom2": 70.4, "formula": "Ga64N71Ni48V32", "electron_barrier_eV": 0.59, "hole_barrier_eV": 2.56, "interface_energy_J_per_m2": 1.56, "rough_electron_barrier_at_the_opposite_face_eV": 0.62, "k_mesh": [4, 4, 1], "largest_force_eV_per_angstrom": 0.099, "relaxation_settled": true, "thickest_mixed_layer_angstrom": 0.0, "contact_atoms": 80, "contact_atoms_over_3.6_angstrom_from_the_semiconductors": 48, "structure_from_the_learned_potential": {"lattice_angstrom": [[-1.594, 8.284, 0.0], [-7.971, -2.761, 0.0], [-1.695, -0.688, 34.923]], "species": ["Ni", "Ni", "Ni", "Ni", "Ni", "Ni", "Ni", "Ni", "Ni", "Ni", "Ni", "Ni", "Ni", "Ni", "Ni", "Ni", "V", "V", "V", "V", "V", "V", "V", "N", "N", "N", "N", "N", "N", "N", "N", "Ga", "Ga", "Ga", "Ga", "Ga", "Ga", "Ga", "Ga", "N", "N", "N", "N", "N", "N", "N", "N", "Ga", "Ga", "Ga", "Ga", "Ga", "Ga", "Ga", "Ga", "N", "N", "N", "N", "N", "N", "N", "N", "Ga", "Ga", "Ga", "Ga", "Ga", "Ga", "Ga", "Ga", "N", "N", "N", "N", "N", "N", "N", "N", "Ga", "Ga", "Ga", "Ga", "Ga", "Ga", "Ga", "Ga", "N", "N", "N", "N", "N", "N", "N", "N", "Ga", "Ga", "Ga", "Ga", "Ga", "Ga", "Ga", "Ga", "N", "N", "N", "N", "N", "N", "N", "N", "Ga", "Ga", "Ga", "Ga", "Ga", "Ga", "Ga", "Ga", "N", "N", "N", "N", "N", "N", "N", "N", "Ga", "Ga", "Ga", "Ga", "Ga", "Ga", "Ga", "Ga", "Ga", "N", "N", "Ga", "N", "Ga", "N", "N", "N", "Ga", "N", "N", "Ga", "Ga", "Ga", "Ga", "V", "N", "V", "N", "N", "N", "N", "N", "N", "V", "V", "V", "V", "V", "V", "V", "Ni", "Ni", "Ni", "Ni", "Ni", "Ni", "Ni", "Ni", "Ni", "Ni", "Ni", "Ni", "Ni", "Ni", "Ni", "Ni", "V", "V", "V", "V", "V", "V", "V", "V", "Ni", "Ni", "Ni", "Ni", "Ni", "Ni", "Ni", "Ni", "Ni", "Ni", "Ni", "Ni", "Ni", "Ni", "Ni", "Ni", "V", "V", "V", "V", "V", "V", "V", "V"], "cartesian_positions_angstrom": [[-3.373, 5.641, -15.07], [-3.949, 3.19, -15.045], [-7.987, 1.818, -15.008], [-1.206, -0.208, -15.003], [-5.124, -1.631, -14.97], [-0.631, 2.198, -14.976], [-4.531, 0.758, -14.91], [-7.34, 4.237, -14.868], [-1.445, 6.457, -13.747], [-5.928, 2.423, -13.734], [-7.168, -2.188, -13.718], [-2.062, 4.02, -13.728], [-5.26, 4.831, -13.707], [-3.11, -1.009, -13.67], [-2.581, 1.489, -13.662], [-6.58, 0.116, -13.619], [-7.948, 2.357, -12.657], [-6.69, 6.249, -12.568], [-4.103, 3.02, -12.573], [-3.316, 5.684, -12.535], [-0.984, -0.044, -12.488], [-0.775, 2.627, -12.489], [-4.468, 0.36, -12.316], [-7.934, 2.733, -10.755], [-4.682, 2.759, -10.73], [-6.456, 5.561, -10.718], [-0.119, -0.015, -10.702], [-6.277, -0.005, -10.743], [-1.48, 2.742, -10.671], [-3.266, 0.037, -10.655], [-3.222, 5.52, -10.651], [-8.041, 4.586, -10.149], [-4.864, 4.61, -10.092], [-6.317, 1.819, -10.102], [-1.576, 4.592, -10.079], [-3.093, 1.847, -10.008], [-7.848, -0.95, -10.012], [-3.288, 7.366, -9.976], [-4.798, -0.937, -9.912], [-7.988, 4.598, -8.175], [-4.806, 4.603, -8.147], [-1.592, 4.606, -8.141], [-6.361, 1.847, -8.148], [-3.163, 1.853, -8.085], [-7.938, -0.923, -8.092], [-3.207, 7.365, -8.072], [-4.776, -0.926, -8.019], [-7.964, 2.769, -7.488], [-3.199, 5.507, -7.466], [-4.779, 2.769, -7.466], [-9.556, 5.512, -7.453], [-1.568, 2.773, -7.45], [-6.398, 5.496, -7.448], [-6.371, 0.025, -7.425], [-3.185, 0.016, -7.406], [-6.378, 0.009, -5.498], [-7.969, 2.762, -5.54], [-3.186, 0.005, -5.486], [-4.781, 2.764, -5.526], [-6.381, 5.514, -5.514], [0.004, -0.003, -5.517], [-1.587, 2.765, -5.516], [-3.19, 5.516, -5.526], [-7.969, -0.922, -4.858], [-1.589, 4.606, -4.865], [-4.784, -0.924, -4.857], [-6.376, 1.85, -4.86], [-7.972, 4.596, -4.859], [-3.184, 7.359, -4.859], [-3.185, 1.85, -4.857], [-4.782, 4.601, -4.86], [-7.971, -0.92, -2.917], [-1.594, 4.602, -2.917], [-4.783, -0.92, -2.917], [-6.377, 1.841, -2.917], [-7.971, 4.602, -2.917], [-3.188, 7.363, -2.917], [-3.188, 1.841, -2.917], [-4.783, 4.602, -2.917], [-6.377, 0.0, -2.277], [-7.971, 2.761, -2.277], [-3.188, 0.0, -2.277], [-4.783, 2.761, -2.277], [-6.377, 5.522, -2.277], [0.0, 0.0, -2.277], [-1.594, 2.761, -2.277], [-3.188, 5.522, -2.277], [-6.377, 0.0, -0.32], [-7.971, 2.761, -0.32], [-3.188, 0.0, -0.32], [-4.783, 2.761, -0.32], [-6.377, 5.522, -0.32], [0.0, 0.0, -0.32], [-1.594, 2.761, -0.32], [-3.188, 5.522, -0.32], [-7.971, -0.92, 0.32], [-1.594, 4.602, 0.32], [-4.783, -0.92, 0.32], [-6.377, 1.841, 0.32], [-7.971, 4.602, 0.32], [-3.188, 7.363, 0.32], [-3.188, 1.841, 0.32], [-4.783, 4.602, 0.32], [-7.971, -0.92, 2.277], [-1.594, 4.602, 2.277], [-4.783, -0.92, 2.277], [-6.377, 1.841, 2.277], [-7.971, 4.602, 2.277], [-3.188, 7.363, 2.277], [-3.188, 1.841, 2.277], [-4.783, 4.602, 2.277], [-6.377, 0.0, 2.917], [-7.971, 2.761, 2.917], [-3.188, 0.0, 2.917], [-4.783, 2.761, 2.917], [-6.377, 5.522, 2.917], [0.0, 0.0, 2.917], [-1.594, 2.761, 2.917], [-3.188, 5.522, 2.917], [-6.374, -0.009, 4.867], [-7.965, 2.751, 4.904], [-3.205, 0.006, 4.885], [-4.754, 2.744, 4.893], [-6.382, 5.531, 4.88], [-0.032, 0.012, 4.878], [-1.588, 2.769, 4.914], [-3.19, 5.518, 4.899], [-7.953, -0.907, 5.508], [-1.598, 4.606, 5.512], [-4.792, -0.908, 5.518], [-6.346, 1.816, 5.477], [-7.996, 4.62, 5.44], [-3.221, 7.368, 5.492], [-3.158, 1.824, 5.545], [-4.798, 4.588, 5.471], [-7.859, 2.808, 7.921], [-4.815, -0.907, 7.492], [-7.921, -0.909, 7.478], [-6.368, 0.011, 8.278], [-4.832, 4.57, 7.432], [-1.507, 2.736, 8.163], [-3.266, 7.359, 7.457], [-3.103, 1.801, 7.564], [-6.313, 1.804, 7.441], [-6.432, 5.526, 8.015], [-8.036, 4.632, 7.39], [-1.595, 4.624, 7.597], [-0.087, 0.01, 8.033], [-3.299, 5.532, 8.033], [-3.239, -0.054, 8.233], [-4.717, 2.735, 8.077], [-1.479, 4.957, 10.005], [-6.722, 5.318, 9.906], [-8.506, 4.715, 10.526], [-0.481, 0.099, 9.988], [-3.49, -0.418, 10.219], [-3.366, 5.402, 10.009], [-4.524, 2.709, 10.014], [-8.92, 0.364, 10.093], [-7.682, 2.922, 9.893], [-6.085, 3.592, 10.633], [-3.195, 7.021, 10.909], [-6.32, 6.586, 11.143], [-4.287, 1.08, 11.047], [-3.546, 3.884, 11.235], [-8.454, -1.108, 11.156], [-7.522, 1.431, 11.204], [-9.042, 3.452, 12.357], [-1.596, 3.846, 12.455], [-8.367, 5.948, 12.462], [-6.126, -0.026, 12.337], [-2.392, 1.568, 12.415], [-5.134, 5.028, 12.472], [-4.594, 7.497, 12.587], [-5.639, 2.498, 12.578], [-2.466, 8.052, 13.539], [-3.091, 5.662, 13.567], [-8.218, -0.608, 13.597], [-3.665, 3.271, 13.672], [-7.075, 4.218, 13.654], [-4.322, 0.841, 13.707], [-7.618, 1.804, 13.672], [-6.481, 6.646, 13.734], [-5.662, 2.554, 14.997], [-9.061, 3.558, 14.886], [-1.661, 3.902, 14.904], [-5.066, 4.957, 14.947], [-8.479, 5.956, 14.946], [-4.454, 7.352, 14.95], [-6.274, 0.104, 14.948], [-2.26, 1.474, 14.905], [-4.265, 0.798, 16.201], [-7.667, 1.84, 16.188], [-8.256, -0.582, 16.184], [-3.648, 3.205, 16.178], [-7.08, 4.26, 16.183], [-3.054, 5.619, 16.161], [-6.477, 6.679, 16.209], [-2.473, 8.038, 16.173], [-5.67, 2.525, 17.409], [-9.053, 3.562, 17.427], [-1.664, 3.896, 17.414], [-5.067, 4.94, 17.386], [-8.473, 5.984, 17.431], [-4.461, 7.353, 17.419], [-6.282, 0.115, 17.446], [-2.254, 1.478, 17.425], [-7.071, 4.245, 18.664], [-2.465, 8.037, 18.706], [-3.061, 5.639, 18.65], [-6.466, 6.675, 18.664], [-8.252, -0.59, 18.757], [-4.273, 0.792, 18.667], [-7.669, 1.832, 18.685], [-3.668, 3.212, 18.625]]}, "structure_relaxed_in_r2scan": {"lattice_angstrom": [[-1.594, 8.284, 0.0], [-7.971, -2.761, 0.0], [-1.702, -0.653, 34.99]], "species": ["Ni", "Ni", "Ni", "Ni", "Ni", "Ni", "Ni", "Ni", "Ni", "Ni", "Ni", "Ni", "Ni", "Ni", "Ni", "Ni", "V", "V", "V", "V", "V", "V", "V", "N", "N", "N", "N", "N", "N", "N", "N", "Ga", "Ga", "Ga", "Ga", "Ga", "Ga", "Ga", "Ga", "N", "N", "N", "N", "N", "N", "N", "N", "Ga", "Ga", "Ga", "Ga", "Ga", "Ga", "Ga", "Ga", "N", "N", "N", "N", "N", "N", "N", "N", "Ga", "Ga", "Ga", "Ga", "Ga", "Ga", "Ga", "Ga", "N", "N", "N", "N", "N", "N", "N", "N", "Ga", "Ga", "Ga", "Ga", "Ga", "Ga", "Ga", "Ga", "N", "N", "N", "N", "N", "N", "N", "N", "Ga", "Ga", "Ga", "Ga", "Ga", "Ga", "Ga", "Ga", "N", "N", "N", "N", "N", "N", "N", "N", "Ga", "Ga", "Ga", "Ga", "Ga", "Ga", "Ga", "Ga", "N", "N", "N", "N", "N", "N", "N", "N", "Ga", "Ga", "Ga", "Ga", "Ga", "Ga", "Ga", "Ga", "Ga", "N", "N", "Ga", "N", "Ga", "N", "N", "N", "Ga", "N", "N", "Ga", "Ga", "Ga", "Ga", "V", "N", "V", "N", "N", "N", "N", "N", "N", "V", "V", "V", "V", "V", "V", "V", "Ni", "Ni", "Ni", "Ni", "Ni", "Ni", "Ni", "Ni", "Ni", "Ni", "Ni", "Ni", "Ni", "Ni", "Ni", "Ni", "V", "V", "V", "V", "V", "V", "V", "V", "Ni", "Ni", "Ni", "Ni", "Ni", "Ni", "Ni", "Ni", "Ni", "Ni", "Ni", "Ni", "Ni", "Ni", "Ni", "Ni", "V", "V", "V", "V", "V", "V", "V", "V"], "cartesian_positions_angstrom": [[-3.381, 5.672, -15.059], [-3.95, 3.195, -15.042], [-7.982, 1.832, -14.991], [-1.187, -0.178, -15.01], [-5.116, -1.609, -14.962], [-0.614, 2.223, -14.981], [-4.533, 0.776, -14.909], [-7.342, 4.263, -14.889], [-1.449, 6.486, -13.764], [-5.917, 2.428, -13.761], [-7.178, -2.144, -13.745], [-2.082, 4.037, -13.754], [-5.257, 4.828, -13.742], [-3.111, -0.975, -13.693], [-2.549, 1.494, -13.663], [-6.563, 0.128, -13.621], [-7.939, 2.416, -12.654], [-6.661, 6.203, -12.573], [-4.131, 3.08, -12.578], [-3.339, 5.695, -12.505], [-0.931, -0.122, -12.51], [-0.834, 2.709, -12.521], [-4.438, 0.368, -12.328], [-7.936, 2.75, -10.734], [-4.694, 2.768, -10.72], [-6.454, 5.567, -10.701], [-0.12, -0.011, -10.694], [-6.28, 0.0, -10.692], [-1.484, 2.745, -10.67], [-3.288, 0.043, -10.628], [-3.225, 5.527, -10.618], [-8.046, 4.599, -10.154], [-4.871, 4.61, -10.1], [-6.321, 1.824, -10.112], [-1.575, 4.598, -10.096], [-3.102, 1.859, -10.027], [-7.852, -0.94, -10.041], [-3.299, 7.383, -9.991], [-4.805, -0.932, -9.914], [-7.988, 4.601, -8.153], [-4.805, 4.602, -8.125], [-1.593, 4.605, -8.124], [-6.364, 1.849, -8.124], [-3.168, 1.853, -8.075], [-7.948, -0.924, -8.087], [-3.209, 7.367, -8.063], [-4.779, -0.929, -7.997], [-7.966, 2.768, -7.497], [-3.199, 5.508, -7.48], [-4.78, 2.768, -7.474], [-9.56, 5.516, -7.467], [-1.572, 2.771, -7.464], [-6.397, 5.497, -7.452], [-6.377, 0.021, -7.442], [-3.189, 0.016, -7.419], [-6.379, 0.008, -5.493], [-7.971, 2.763, -5.528], [-3.186, 0.006, -5.48], [-4.781, 2.763, -5.514], [-6.382, 5.513, -5.5], [0.002, -0.002, -5.51], [-1.588, 2.765, -5.508], [-3.191, 5.518, -5.518], [-7.97, -0.921, -4.87], [-1.591, 4.605, -4.877], [-4.786, -0.923, -4.871], [-6.378, 1.849, -4.872], [-7.974, 4.596, -4.869], [-3.186, 7.359, -4.871], [-3.186, 1.85, -4.868], [-4.783, 4.6, -4.871], [-7.971, -0.92, -2.917], [-1.594, 4.602, -2.917], [-4.783, -0.92, -2.917], [-6.377, 1.841, -2.917], [-7.971, 4.602, -2.917], [-3.188, 7.363, -2.917], [-3.188, 1.841, -2.917], [-4.783, 4.602, -2.917], [-6.377, 0.0, -2.277], [-7.971, 2.761, -2.277], [-3.188, 0.0, -2.277], [-4.783, 2.761, -2.277], [-6.377, 5.522, -2.277], [0.0, 0.0, -2.277], [-1.594, 2.761, -2.277], [-3.188, 5.522, -2.277], [-6.377, 0.0, -0.32], [-7.971, 2.761, -0.32], [-3.188, 0.0, -0.32], [-4.783, 2.761, -0.32], [-6.377, 5.522, -0.32], [0.0, 0.0, -0.32], [-1.594, 2.761, -0.32], [-3.188, 5.522, -0.32], [-7.971, -0.92, 0.32], [-1.594, 4.602, 0.32], [-4.783, -0.92, 0.32], [-6.377, 1.841, 0.32], [-7.971, 4.602, 0.32], [-3.188, 7.363, 0.32], [-3.188, 1.841, 0.32], [-4.783, 4.602, 0.32], [-7.971, -0.92, 2.277], [-1.594, 4.602, 2.277], [-4.783, -0.92, 2.277], [-6.377, 1.841, 2.277], [-7.971, 4.602, 2.277], [-3.188, 7.363, 2.277], [-3.188, 1.841, 2.277], [-4.783, 4.602, 2.277], [-6.377, 0.0, 2.917], [-7.971, 2.761, 2.917], [-3.188, 0.0, 2.917], [-4.783, 2.761, 2.917], [-6.377, 5.522, 2.917], [0.0, 0.0, 2.917], [-1.594, 2.761, 2.917], [-3.188, 5.522, 2.917], [-6.373, -0.011, 4.851], [-7.973, 2.752, 4.865], [-3.191, 0.003, 4.88], [-4.758, 2.74, 4.884], [-6.378, 5.509, 4.87], [-0.025, -0.01, 4.858], [-1.594, 2.751, 4.877], [-3.199, 5.503, 4.874], [-7.959, -0.925, 5.496], [-1.597, 4.589, 5.503], [-4.786, -0.924, 5.506], [-6.367, 1.823, 5.491], [-7.995, 4.604, 5.474], [-3.21, 7.34, 5.51], [-3.162, 1.828, 5.572], [-4.791, 4.575, 5.522], [-7.942, 2.789, 7.989], [-4.78, -0.943, 7.436], [-7.929, -0.938, 7.42], [-6.334, -0.037, 8.221], [-4.808, 4.55, 7.494], [-1.456, 2.776, 8.162], [-3.23, 7.301, 7.465], [-3.112, 1.821, 7.594], [-6.362, 1.836, 7.421], [-6.419, 5.513, 8.051], [-8.037, 4.623, 7.419], [-1.584, 4.596, 7.46], [-0.092, 0.021, 8.044], [-3.211, 5.459, 8.103], [-3.211, -0.075, 8.18], [-4.774, 2.7, 8.137], [-1.341, 4.92, 10.667], [-6.733, 5.428, 9.942], [-8.526, 4.812, 10.59], [-0.479, 0.131, 10.01], [-3.333, -0.468, 10.101], [-3.13, 5.201, 10.058], [-4.975, 2.463, 10.105], [-8.602, 0.382, 9.963], [-7.757, 2.966, 9.966], [-6.181, 3.822, 10.887], [-3.276, 6.986, 10.904], [-6.304, 6.694, 11.214], [-4.12, 0.964, 11.009], [-3.745, 3.78, 11.217], [-8.487, -1.023, 11.169], [-6.816, 1.234, 10.371], [-9.092, 3.651, 12.502], [-1.655, 3.884, 12.574], [-8.389, 6.09, 12.485], [-6.251, 0.124, 12.305], [-2.394, 1.664, 12.429], [-5.041, 5.178, 12.55], [-4.533, 7.581, 12.659], [-5.596, 2.479, 12.591], [-2.454, 8.138, 13.644], [-3.05, 5.728, 13.676], [-8.231, -0.532, 13.667], [-3.698, 3.331, 13.717], [-7.02, 4.294, 13.592], [-4.306, 0.869, 13.742], [-7.65, 1.895, 13.66], [-6.485, 6.762, 13.747], [-5.682, 2.609, 15.004], [-9.028, 3.622, 14.952], [-1.663, 3.975, 15.001], [-5.085, 5.018, 14.99], [-8.458, 6.032, 14.978], [-4.458, 7.397, 15.022], [-6.285, 0.188, 14.975], [-2.269, 1.541, 14.968], [-4.278, 0.863, 16.252], [-7.661, 1.9, 16.234], [-8.249, -0.528, 16.243], [-3.663, 3.268, 16.237], [-7.079, 4.328, 16.221], [-3.054, 5.678, 16.233], [-6.484, 6.749, 16.257], [-2.461, 8.092, 16.228], [-5.682, 2.59, 17.453], [-9.048, 3.615, 17.482], [-1.667, 3.946, 17.475], [-5.075, 5.007, 17.436], [-8.467, 6.042, 17.487], [-4.461, 7.417, 17.472], [-6.279, 0.175, 17.493], [-2.256, 1.53, 17.471], [-7.067, 4.305, 18.723], [-2.463, 8.086, 18.752], [-3.064, 5.68, 18.721], [-6.461, 6.74, 18.721], [-8.246, -0.533, 18.815], [-4.276, 0.86, 18.726], [-7.672, 1.888, 18.74], [-3.687, 3.274, 18.683]]}}, {"contact_face": "(011)", "contact_strains_percent": [0.3, -3.6], "area_angstrom2": 70.4, "formula": "Ga65N69Ni56V35", "electron_barrier_eV": 0.32, "hole_barrier_eV": 2.83, "interface_energy_J_per_m2": 1.84, "rough_electron_barrier_at_the_opposite_face_eV": 0.71, "k_mesh": [6, 2, 1], "largest_force_eV_per_angstrom": 0.086, "relaxation_settled": true, "thickest_mixed_layer_angstrom": 0.6, "contact_atoms": 91, "contact_atoms_over_3.6_angstrom_from_the_semiconductors": 57, "structure_from_the_learned_potential": {"lattice_angstrom": [[0.0, 5.523, 0.0], [-12.754, 0.0, 0.0], [5.321, 0.061, 36.457]], "species": ["V", "V", "V", "V", "V", "V", "V", "Ni", "Ni", "Ni", "Ni", "Ni", "Ni", "Ni", "Ni", "Ni", "Ni", "Ni", "Ni", "Ni", "Ni", "V", "V", "V", "V", "V", "V", "N", "N", "N", "N", "N", "N", "N", "N", "Ga", "Ga", "Ga", "Ga", "Ga", "Ga", "Ga", "Ga", "N", "N", "N", "N", "N", "N", "N", "N", "Ga", "Ga", "Ga", "Ga", "Ga", "Ga", "Ga", "Ga", "N", "N", "N", "N", "N", "N", "N", "N", "Ga", "Ga", "Ga", "Ga", "Ga", "Ga", "Ga", "Ga", "N", "N", "N", "N", "N", "N", "N", "N", "Ga", "Ga", "Ga", "Ga", "Ga", "Ga", "Ga", "Ga", "N", "N", "N", "N", "N", "N", "N", "N", "Ga", "Ga", "Ga", "Ga", "Ga", "Ga", "Ga", "Ga", "N", "N", "N", "N", "N", "N", "N", "N", "Ga", "Ga", "Ga", "Ga", "Ga", "Ga", "Ga", "Ga", "N", "N", "N", "N", "N", "N", "N", "N", "Ga", "Ga", "Ga", "Ga", "Ga", "Ga", "Ga", "Ga", "Ga", "Ga", "N", "Ga", "N", "N", "N", "N", "N", "Ga", "N", "Ga", "Ga", "N", "Ga", "Ga", "V", "V", "N", "N", "N", "Ga", "V", "N", "N", "V", "V", "V", "V", "V", "Ni", "Ni", "Ni", "Ni", "Ni", "Ni", "Ni", "Ni", "Ni", "Ni", "Ni", "Ni", "Ni", "Ni", "V", "V", "V", "V", "V", "V", "V", "Ni", "Ni", "Ni", "Ni", "Ni", "Ni", "Ni", "Ni", "Ni", "Ni", "Ni", "Ni", "Ni", "Ni", "V", "V", "V", "V", "V", "V", "V", "Ni", "Ni", "Ni", "Ni", "Ni", "Ni", "Ni", "Ni", "Ni", "Ni", "Ni", "Ni", "Ni", "Ni"], "cartesian_positions_angstrom": [[-10.008, 2.444, -15.74], [-8.141, 4.003, -15.66], [-0.88, 4.818, -15.561], [-2.706, 3.198, -15.52], [-6.346, 0.049, -15.585], [-11.842, 0.863, -15.588], [-4.537, 1.618, -15.501], [-9.609, 0.205, -14.676], [-7.865, 1.716, -14.6], [-11.485, 4.187, -14.536], [-4.208, 4.834, -14.455], [-2.311, 0.951, -14.448], [-6.02, 3.293, -14.469], [-0.454, 2.561, -14.465], [-9.403, 3.521, -13.566], [-11.026, 1.882, -13.503], [-1.97, 4.304, -13.399], [-7.582, 5.062, -13.444], [-5.726, 1.087, -13.35], [-3.846, 2.667, -13.268], [-0.115, 0.374, -13.144], [-7.543, 2.79, -12.596], [-10.368, 5.381, -12.539], [-1.639, 2.268, -12.482], [-3.544, 0.291, -12.469], [-5.565, 4.226, -12.254], [-12.174, 3.661, -12.286], [-12.7, 5.43, -10.824], [-7.95, 2.719, -10.722], [-9.601, 5.522, -10.742], [-6.282, 5.448, -10.711], [-11.241, 2.802, -10.704], [-4.819, 2.906, -10.716], [-1.552, 2.722, -10.638], [-3.199, 0.048, -10.605], [-9.603, 1.867, -10.159], [-7.958, 4.616, -10.146], [-1.567, 4.618, -10.11], [-6.324, 1.798, -10.102], [-3.25, 1.933, -10.04], [-12.716, 1.73, -10.046], [-11.136, 4.597, -9.934], [-4.733, 4.64, -9.828], [-9.572, 1.844, -8.182], [-7.972, 4.612, -8.172], [-1.584, 4.608, -8.143], [-6.369, 1.834, -8.142], [-3.202, 1.862, -8.106], [0.004, 1.808, -8.112], [-11.154, 4.599, -8.046], [-4.77, 4.613, -7.963], [-7.977, 2.768, -7.512], [-1.586, 2.77, -7.475], [-9.542, 0.019, -7.47], [-11.149, 2.734, -7.455], [-6.408, 0.013, -7.438], [-0.008, 5.512, -7.425], [-3.149, 0.023, -7.425], [-4.797, 2.742, -7.412], [-9.558, 0.005, -5.528], [-11.156, 2.754, -5.518], [-6.388, 0.004, -5.506], [-7.973, 2.764, -5.552], [-3.174, 0.007, -5.497], [-4.787, 2.754, -5.489], [0.0, -0.003, -5.5], [-1.59, 2.764, -5.53], [-11.15, 4.601, -4.866], [0.002, 1.843, -4.86], [-7.974, 4.597, -4.864], [-9.557, 1.842, -4.865], [-4.783, 4.609, -4.864], [-6.389, 1.844, -4.857], [-1.59, 4.598, -4.852], [-3.181, 1.847, -4.854], [-11.16, 4.602, -2.917], [0.0, 1.841, -2.917], [-7.971, 4.602, -2.917], [-9.565, 1.841, -2.917], [-4.783, 4.602, -2.917], [-6.377, 1.841, -2.917], [-1.594, 4.602, -2.917], [-3.188, 1.841, -2.917], [-9.565, 0.0, -2.277], [-11.16, 2.761, -2.277], [-6.377, 0.0, -2.277], [-7.971, 2.761, -2.277], [-3.188, 0.0, -2.277], [-4.783, 2.761, -2.277], [0.0, 0.0, -2.277], [-1.594, 2.761, -2.277], [-9.565, 0.0, -0.32], [-11.16, 2.761, -0.32], [-6.377, 0.0, -0.32], [-7.971, 2.761, -0.32], [-3.188, 0.0, -0.32], [-4.783, 2.761, -0.32], [0.0, 0.0, -0.32], [-1.594, 2.761, -0.32], [-11.16, 4.602, 0.32], [0.0, 1.841, 0.32], [-7.971, 4.602, 0.32], [-9.565, 1.841, 0.32], [-4.783, 4.602, 0.32], [-6.377, 1.841, 0.32], [-1.594, 4.602, 0.32], [-3.188, 1.841, 0.32], [-11.16, 4.602, 2.277], [0.0, 1.841, 2.277], [-7.971, 4.602, 2.277], [-9.565, 1.841, 2.277], [-4.783, 4.602, 2.277], [-6.377, 1.841, 2.277], [-1.594, 4.602, 2.277], [-3.188, 1.841, 2.277], [-9.565, 0.0, 2.917], [-11.16, 2.761, 2.917], [-6.377, 0.0, 2.917], [-7.971, 2.761, 2.917], [-3.188, 0.0, 2.917], [-4.783, 2.761, 2.917], [0.0, 0.0, 2.917], [-1.594, 2.761, 2.917], [-9.564, -0.012, 4.886], [-11.175, 2.762, 4.883], [-6.374, -0.001, 4.856], [-7.981, 2.76, 4.88], [-3.164, 0.008, 4.91], [-4.778, 2.763, 4.911], [-0.011, -0.007, 4.87], [-1.607, 2.763, 4.917], [-11.179, 4.611, 5.494], [-0.007, 1.818, 5.492], [-7.95, 4.603, 5.484], [-9.583, 1.834, 5.475], [-4.778, 4.632, 5.474], [-6.392, 1.828, 5.468], [-1.572, 4.604, 5.552], [-3.188, 1.837, 5.538], [-1.5, 2.745, 8.088], [-12.704, 5.553, 8.361], [0.001, 1.797, 7.444], [-6.349, 0.046, 8.189], [-7.902, 4.613, 7.45], [-11.183, 4.624, 7.453], [-1.529, 4.587, 7.555], [-6.413, 1.824, 7.426], [-4.794, 4.669, 7.421], [-9.536, 5.454, 7.999], [-3.212, 1.848, 7.632], [-7.997, 2.752, 8.05], [-4.907, 2.85, 7.944], [-9.603, 1.818, 7.46], [-11.208, 2.796, 8.007], [-3.159, 5.392, 8.232], [-3.333, 1.848, 9.824], [-10.164, 1.431, 10.334], [-11.374, 2.897, 9.959], [-4.77, 3.109, 9.891], [-9.372, 5.291, 9.955], [-8.074, 2.844, 10.453], [-4.316, 4.838, 10.636], [-1.547, 2.11, 10.098], [-6.105, 0.281, 10.248], [-10.422, 4.127, 11.052], [-12.643, 1.907, 10.996], [-7.818, 0.206, 11.116], [-5.73, 2.072, 11.155], [-1.907, 0.193, 10.974], [-1.985, 3.04, 11.797], [-12.827, 4.595, 12.066], [-11.074, 0.608, 12.316], [-9.302, 2.195, 12.36], [-3.758, 1.387, 12.239], [-7.406, 3.773, 12.407], [-5.679, 5.381, 12.353], [-3.381, 4.69, 13.048], [-8.902, 5.461, 13.328], [-10.727, 3.934, 13.375], [-5.229, 3.115, 13.251], [-7.118, 1.532, 13.291], [-12.524, 2.399, 13.26], [-1.539, 0.835, 13.191], [-1.241, 4.072, 14.212], [-3.017, 2.521, 14.279], [-10.405, 1.665, 14.473], [-12.227, 0.088, 14.43], [-8.578, 3.269, 14.513], [-4.885, 0.911, 14.398], [-6.74, 4.844, 14.5], [-11.863, 3.392, 15.493], [-6.377, 2.594, 15.445], [-10.046, 4.974, 15.525], [-0.897, 1.829, 15.408], [-4.526, 4.184, 15.376], [-8.224, 1.023, 15.502], [-2.7, 0.23, 15.316], [-0.589, 5.115, 16.524], [-7.887, 4.334, 16.617], [-11.538, 1.174, 16.604], [-2.373, 3.548, 16.458], [-6.041, 0.392, 16.557], [-9.725, 2.754, 16.627], [-4.193, 1.969, 16.485], [-9.375, 0.513, 17.693], [-3.834, 5.245, 17.525], [-7.536, 2.093, 17.639], [-11.192, 4.455, 17.684], [-2.027, 1.297, 17.544], [-5.676, 3.669, 17.587], [-0.238, 2.871, 17.639], [-10.842, 2.212, 18.773], [-5.346, 1.433, 18.648], [-9.024, 3.803, 18.758], [-12.648, 0.631, 18.732], [-3.501, 3.01, 18.619], [-7.187, 5.39, 18.719], [-1.69, 4.573, 18.658], [-12.327, 3.922, 19.832], [-6.854, 3.173, 19.768], [-10.512, -0.009, 19.865], [-1.378, 2.354, 19.777], [-5.015, 4.742, 19.716], [-8.681, 1.595, 19.836], [-3.177, 0.778, 19.67]]}, "structure_relaxed_in_r2scan": {"lattice_angstrom": [[0.0, 5.523, 0.0], [-12.754, 0.0, 0.0], [5.358, -0.015, 36.548]], "species": ["V", "V", "V", "V", "V", "V", "V", "Ni", "Ni", "Ni", "Ni", "Ni", "Ni", "Ni", "Ni", "Ni", "Ni", "Ni", "Ni", "Ni", "Ni", "V", "V", "V", "V", "V", "V", "N", "N", "N", "N", "N", "N", "N", "N", "Ga", "Ga", "Ga", "Ga", "Ga", "Ga", "Ga", "Ga", "N", "N", "N", "N", "N", "N", "N", "N", "Ga", "Ga", "Ga", "Ga", "Ga", "Ga", "Ga", "Ga", "N", "N", "N", "N", "N", "N", "N", "N", "Ga", "Ga", "Ga", "Ga", "Ga", "Ga", "Ga", "Ga", "N", "N", "N", "N", "N", "N", "N", "N", "Ga", "Ga", "Ga", "Ga", "Ga", "Ga", "Ga", "Ga", "N", "N", "N", "N", "N", "N", "N", "N", "Ga", "Ga", "Ga", "Ga", "Ga", "Ga", "Ga", "Ga", "N", "N", "N", "N", "N", "N", "N", "N", "Ga", "Ga", "Ga", "Ga", "Ga", "Ga", "Ga", "Ga", "N", "N", "N", "N", "N", "N", "N", "N", "Ga", "Ga", "Ga", "Ga", "Ga", "Ga", "Ga", "Ga", "Ga", "Ga", "N", "Ga", "N", "N", "N", "N", "N", "Ga", "N", "Ga", "Ga", "N", "Ga", "Ga", "V", "V", "N", "N", "N", "Ga", "V", "N", "N", "V", "V", "V", "V", "V", "Ni", "Ni", "Ni", "Ni", "Ni", "Ni", "Ni", "Ni", "Ni", "Ni", "Ni", "Ni", "Ni", "Ni", "V", "V", "V", "V", "V", "V", "V", "Ni", "Ni", "Ni", "Ni", "Ni", "Ni", "Ni", "Ni", "Ni", "Ni", "Ni", "Ni", "Ni", "Ni", "V", "V", "V", "V", "V", "V", "V", "Ni", "Ni", "Ni", "Ni", "Ni", "Ni", "Ni", "Ni", "Ni", "Ni", "Ni", "Ni", "Ni", "Ni"], "cartesian_positions_angstrom": [[-9.984, 2.445, -15.764], [-8.125, 4.008, -15.675], [-0.855, 4.819, -15.618], [-2.684, 3.201, -15.599], [-6.324, 0.061, -15.608], [-11.817, 0.867, -15.604], [-4.513, 1.628, -15.54], [-9.594, 0.215, -14.652], [-7.833, 1.706, -14.603], [-11.468, 4.18, -14.558], [-4.186, 4.85, -14.484], [-2.294, 0.949, -14.515], [-5.994, 3.289, -14.502], [-0.456, 2.559, -14.509], [-9.376, 3.539, -13.588], [-11.025, 1.926, -13.518], [-1.946, 4.305, -13.458], [-7.544, 5.055, -13.458], [-5.69, 1.084, -13.359], [-3.813, 2.688, -13.355], [-0.122, 0.384, -13.2], [-7.517, 2.786, -12.594], [-10.425, 5.373, -12.547], [-1.678, 2.267, -12.497], [-3.45, 0.275, -12.495], [-5.524, 4.13, -12.261], [-12.202, 3.639, -12.308], [-12.698, 5.429, -10.789], [-7.972, 2.718, -10.724], [-9.617, 5.515, -10.744], [-6.28, 5.453, -10.718], [-11.256, 2.806, -10.694], [-4.856, 2.911, -10.643], [-1.576, 2.728, -10.646], [-3.211, 0.037, -10.593], [-9.624, 1.863, -10.178], [-7.963, 4.624, -10.17], [-1.573, 4.62, -10.115], [-6.347, 1.795, -10.096], [-3.273, 1.928, -10.069], [-12.731, 1.729, -10.064], [-11.146, 4.591, -9.941], [-4.752, 4.652, -9.827], [-9.582, 1.841, -8.172], [-7.977, 4.608, -8.164], [-1.59, 4.607, -8.124], [-6.384, 1.829, -8.117], [-3.208, 1.861, -8.102], [-0.006, 1.812, -8.105], [-11.159, 4.597, -8.032], [-4.778, 4.619, -7.947], [-7.989, 2.766, -7.521], [-1.596, 2.767, -7.486], [-9.548, 0.014, -7.481], [-11.159, 2.733, -7.467], [-6.416, 0.008, -7.442], [-0.012, 5.512, -7.438], [-3.155, 0.024, -7.434], [-4.803, 2.743, -7.429], [-9.561, 0.004, -5.52], [-11.16, 2.753, -5.512], [-6.392, 0.002, -5.494], [-7.979, 2.764, -5.542], [-3.177, 0.006, -5.489], [-4.79, 2.754, -5.486], [-0.002, -0.003, -5.494], [-1.594, 2.762, -5.521], [-11.154, 4.6, -4.879], [-0.002, 1.842, -4.871], [-7.979, 4.596, -4.872], [-9.562, 1.841, -4.876], [-4.786, 4.607, -4.876], [-6.393, 1.844, -4.869], [-1.592, 4.597, -4.864], [-3.185, 1.846, -4.864], [-11.16, 4.602, -2.917], [0.0, 1.841, -2.917], [-7.971, 4.602, -2.917], [-9.565, 1.841, -2.917], [-4.783, 4.602, -2.917], [-6.377, 1.841, -2.917], [-1.594, 4.602, -2.917], [-3.188, 1.841, -2.917], [-9.565, 0.0, -2.277], [-11.16, 2.761, -2.277], [-6.377, 0.0, -2.277], [-7.971, 2.761, -2.277], [-3.188, 0.0, -2.277], [-4.783, 2.761, -2.277], [0.0, 0.0, -2.277], [-1.594, 2.761, -2.277], [-9.565, 0.0, -0.32], [-11.16, 2.761, -0.32], [-6.377, 0.0, -0.32], [-7.971, 2.761, -0.32], [-3.188, 0.0, -0.32], [-4.783, 2.761, -0.32], [0.0, 0.0, -0.32], [-1.594, 2.761, -0.32], [-11.16, 4.602, 0.32], [0.0, 1.841, 0.32], [-7.971, 4.602, 0.32], [-9.565, 1.841, 0.32], [-4.783, 4.602, 0.32], [-6.377, 1.841, 0.32], [-1.594, 4.602, 0.32], [-3.188, 1.841, 0.32], [-11.16, 4.602, 2.277], [0.0, 1.841, 2.277], [-7.971, 4.602, 2.277], [-9.565, 1.841, 2.277], [-4.783, 4.602, 2.277], [-6.377, 1.841, 2.277], [-1.594, 4.602, 2.277], [-3.188, 1.841, 2.277], [-9.565, 0.0, 2.917], [-11.16, 2.761, 2.917], [-6.377, 0.0, 2.917], [-7.971, 2.761, 2.917], [-3.188, 0.0, 2.917], [-4.783, 2.761, 2.917], [0.0, 0.0, 2.917], [-1.594, 2.761, 2.917], [-9.57, -0.006, 4.872], [-11.179, 2.768, 4.868], [-6.377, 0.006, 4.843], [-7.986, 2.762, 4.865], [-3.171, 0.016, 4.893], [-4.783, 2.768, 4.894], [-0.015, -0.0, 4.86], [-1.612, 2.768, 4.896], [-11.189, 4.616, 5.506], [-0.014, 1.827, 5.505], [-7.954, 4.608, 5.484], [-9.589, 1.842, 5.482], [-4.78, 4.639, 5.485], [-6.396, 1.834, 5.478], [-1.581, 4.608, 5.558], [-3.192, 1.845, 5.555], [-1.52, 2.762, 8.114], [-12.736, 5.571, 8.38], [-0.009, 1.821, 7.441], [-6.362, 0.048, 8.195], [-7.914, 4.616, 7.429], [-11.193, 4.632, 7.453], [-1.552, 4.601, 7.535], [-6.427, 1.834, 7.42], [-4.803, 4.68, 7.419], [-9.546, 5.461, 7.984], [-3.224, 1.877, 7.597], [-8.012, 2.763, 8.067], [-4.919, 2.86, 7.956], [-9.614, 1.828, 7.445], [-11.216, 2.804, 8.026], [-3.169, 5.426, 8.25], [-3.378, 1.902, 9.887], [-10.09, 1.435, 10.343], [-11.339, 2.883, 9.979], [-4.811, 3.123, 9.902], [-9.374, 5.314, 9.926], [-8.031, 2.858, 10.445], [-4.307, 4.858, 10.625], [-1.544, 2.107, 10.073], [-6.092, 0.247, 10.228], [-10.332, 4.093, 11.049], [-12.647, 1.913, 10.989], [-7.791, 0.221, 11.1], [-5.745, 2.071, 11.183], [-1.874, 0.231, 10.932], [-1.971, 3.035, 11.791], [-12.807, 4.603, 12.056], [-11.057, 0.644, 12.279], [-9.25, 2.195, 12.362], [-3.726, 1.372, 12.247], [-7.403, 3.762, 12.424], [-5.67, 5.376, 12.347], [-3.379, 4.673, 13.054], [-8.917, 5.473, 13.334], [-10.729, 3.95, 13.363], [-5.225, 3.111, 13.274], [-7.114, 1.529, 13.319], [-12.541, 2.4, 13.245], [-1.538, 0.814, 13.19], [-1.228, 4.059, 14.218], [-3.015, 2.504, 14.3], [-10.391, 1.673, 14.457], [-12.202, 0.089, 14.43], [-8.575, 3.262, 14.533], [-4.879, 0.892, 14.39], [-6.734, 4.824, 14.496], [-11.842, 3.364, 15.49], [-6.351, 2.57, 15.463], [-10.027, 4.953, 15.538], [-0.867, 1.796, 15.413], [-4.5, 4.154, 15.404], [-8.205, 0.994, 15.523], [-2.679, 0.199, 15.32], [-0.569, 5.096, 16.547], [-7.862, 4.309, 16.645], [-11.517, 1.153, 16.625], [-2.348, 3.526, 16.489], [-6.014, 0.361, 16.578], [-9.708, 2.725, 16.649], [-4.172, 1.937, 16.512], [-9.34, 0.467, 17.724], [-3.81, 5.206, 17.575], [-7.499, 2.048, 17.659], [-11.164, 4.408, 17.702], [-2.003, 1.258, 17.572], [-5.648, 3.63, 17.626], [-0.213, 2.826, 17.675], [-10.797, 2.151, 18.802], [-5.3, 1.373, 18.694], [-8.974, 3.741, 18.78], [-12.61, 0.568, 18.768], [-3.456, 2.95, 18.663], [-7.129, 5.332, 18.759], [-1.648, 4.516, 18.708], [-12.287, 3.864, 19.882], [-6.801, 3.109, 19.825], [-10.47, -0.07, 19.902], [-1.339, 2.296, 19.836], [-4.963, 4.684, 19.79], [-8.628, 1.535, 19.867], [-3.132, 0.721, 19.744]]}}], "notes_on_the_results": {"notes": ["in cell 2 the two interfaces together hold much more N than the semiconductor's formula gives, as the search could add and remove atoms; a real contact with less N to draw on could have another barrier", "the search could add or remove atoms at the chemical potentials given, as if from a reservoir, and the interface energy includes what that gained; had the two crystals been their only source, with pure elements left over, the same cells would give 2.28 J/m², or less if those elements reacted in turn"]}, "run_times": ["structure search with the learned potential PET-MAD, 6 runs (107 to 225 atoms): 742 to 2,462 s each on 16 vCPUs (AMD EPYC).", "r²SCAN relaxation in our DFT code, 3 runs (210 to 225 atoms): 484 to 872 s each on 16 vCPUs (AMD EPYC, Intel Xeon).", "r²SCAN single point in our DFT code (210 atoms): 1,274 s on 60 vCPUs (Intel Xeon).", "r²SCAN single point in our DFT code, 2 runs (215 to 225 atoms): 223 to 235 s each on 60 vCPUs (Intel Xeon)."]}